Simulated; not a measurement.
{"formula": "Cs3Sr2NpSe6", "space_group": "C2/m", "property": "magnetic ground state among collinear orders", "method": {"name": "r²SCAN+rVV10", "program": "dft", "known_error": "On compounds of Ce, Yb and the actinides in our tests, it told rightly whether a magnet has a net moment or is an antiferromagnet in 29 of 41, and gave moments to 30 of 43 that have no magnetic order."}, "notes": ["The moments are spins alone, and a site's is that within a sphere whose radius is about 0.4 of its atom's shortest bond.", "A label such as Se1 counts that element's sites, in the structure's order.", "The values with spin–orbit coupling rest on a further run, with no atom moved and the spins started along c. All the others leave it out. A small change in an actinide's spin doesn't show that the coupling matters little.", "A partly filled 5f shell has several states in r²SCAN, and a calculation can end in one that is up to 0.1 eV per atom above the lowest, with another gap and another ranking of the magnetic orders.", "The moments on neptunium are the spins alone, without the orbital moment, which opposes the spin and is usually as large or larger. The real moments on neptunium, and their order, may be quite different, or they may vanish.", "r²SCAN puts the filled 5f levels of neptunium too high and the empty ones too low, so the real gap may be much wider than r²SCAN's.", "With spin–orbit coupling a gap in r²SCAN+rVV10 is usually too narrow, so it needn't be nearer the real one than the gap without."], "caution": "Some of these results are doubtful; see the notes after them.", "values": {"magnetic_order": "antiferromagnetic", "kind_of_order_is_decided_in_this_method": true, "net_moment_μB_per_formula_unit": 0.0, "site_moments_μB": {"Np": [2.65, -2.65], "Se1": [0.09, -0.09], "Se2": [0.09, -0.09]}, "with_spin_orbit": {"sizes_of_spin_moments_μB": {"Np": 2.41}}, "without_it_on_the_same_k_points": {"sizes_of_spin_moments_μB": {"Np": 2.65}}, "list_of_orders": [{"order": "the ground state's order (spins opposed in all of the Np–Np pairs at 7.61 Å and all at 8.67 Å)", "energy_meV_per_magnetic_atom": -6.5}, {"order": "spins opposed in half of the Np–Np pairs at 7.61 Å and none at 8.67 Å", "energy_meV_per_magnetic_atom": -6.0}, {"order": "spins opposed in half of the Np–Np pairs at 7.61 Å and all at 8.67 Å", "energy_meV_per_magnetic_atom": -5.9}, {"order": "spins opposed in all of the Np–Np pairs at 7.61 Å and none at 8.67 Å", "energy_meV_per_magnetic_atom": -5.5}, {"order": "parallel spins", "energy_meV_per_magnetic_atom": 0}]}, "structure": {"cell": {"a": 7.628, "b": 13.169, "c": 8.674, "beta": 106.89}, "sites": [["Cs", "2a", 0, 0, 0], ["Cs", "4g", 0, 0.3231, 0], ["Sr", "4h", 0, 0.1655, 0.5], ["Np", "2d", 0, 0.5, 0.5], ["Se", "4i", 0.2663, 0, 0.6964], ["Se", "8j", 0.2137, 0.3496, 0.6907]], "relaxed_in": "r²SCAN+rVV10", "starting_structure": "a calculated one from the Alexandria database"}, "ground_state": {"method": "r²SCAN+rVV10", "program": "dft", "energy_above_hull_meV_per_atom": 37}, "notes_on_the_results": {"notes": ["By their coarse meshes of k-points, the list's energies can be several meV off.", "Spins are opposed in all of the Np–Np pairs at 7.61 Å and in none at 7.63 Å. With its spins parallel, the net moment is 2.00 μB per formula unit, which counts the spin outside the spheres too.", "This is the lowest state found from seven collinear starts. The list's distances and energies, per Np, are from rougher runs with fewer k-points, on the structure relaxed from parallel spins. With the full k-points, and relaxed only where that promised a gain, this state lies 6.0 meV per Np below parallel spins. Relaxing this order promised next to no gain, so its structure is the one to which the parallel start relaxed. The list leaves out further states, from −0.5 up.", "The ground state's band edges weren't searched for again with spin–orbit coupling, so its gap with that may be too wide."]}}